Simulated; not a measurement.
{"formula": "InGa2", "space_group": "Imma", "property": "plasma frequency and Fermi velocity", "method": {"name": "r²SCAN", "program": "The DFT code and BoltzTraP2 26.3.1", "known_error": "In our tests on 28 metals, its plasma frequencies missed the measured ones by 13% in the median and were mostly too high, most of all in the magnets Fe and FeSn, at 1.7 and 2.6 times the measured."}, "notes": ["BoltzTraP2 interpolated the bands from 2106 irreducible k-points. The sums over the Fermi surface are at 300 K, without spin–orbit coupling. The plasma frequency is Drude's, unscreened. All electrons are taken to have one mean free path λ, which isn't calculated. Correlations that make electrons heavier are left out."], "values": {"plasma_frequency_eV": 8.03, "rms_fermi_velocity_1e5_m_per_s": 11.3, "resistivity_times_mean_free_path_1e-16_ohm_m2": 8.96, "lowest_plasma_frequency_eV": 7.86, "highest_plasma_frequency_eV": 8.15, "resistivity_times_mean_free_path_along_best_axis_1e-16_ohm_m2": 8.78, "resistivity_times_mean_free_path_along_worst_axis_1e-16_ohm_m2": 9.33}, "structure": {"cell": {"a": 4.101, "b": 7.87, "c": 7.857}, "sites": [["In", "4e", 0, 0.25, 0.086], ["Ga", "8h", 0, 0.0732, 0.648]], "relaxed_in": "r²SCAN", "starting_structure": "a calculated one from the Alexandria database"}, "ground_state": {"method": "r²SCAN", "program": "dft", "energy_above_hull_meV_per_atom": 60, "magnetic_order": "none"}, "notes_on_the_results": {"notes": ["The plasma frequency is 8.15 eV along a, 8.09 along b and 7.86 along c, with a root mean square of 8.03. On their own k-mesh, these sums have 0.41 states per eV and atom at the Fermi level.", "The resistivity times λ is 8.78 × 10⁻¹⁶ Ω m² along a, 8.79 along b and 9.33 along c, with a harmonic mean of 8.96."]}, "run_times": {"this_property": ["r²SCAN single point with band energies (6 atoms, 375 k-points, bands at 106 k-points): 14 s on 4 vCPUs (AMD EPYC).", "r²SCAN single point with band energies, 6 runs (6 atoms, 375 k-points): from 7 s (bands at 317 k-points) to 26 s (bands at 2,106 k-points) on 16 vCPUs (AMD EPYC), summing to 75 s.", "BoltzTraP2, band interpolation and Boltzmann transport, 4 runs (6 atoms, 7 bands): from 10 s (317 irreducible k-points) to 34 s (2,106 irreducible k-points) on 4 vCPUs (AMD EPYC), summing to 69 s.", "Together these used 26 vCPU-minutes."]}}